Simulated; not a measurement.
{"formula": "Na2TiSb2Se6", "space_group": "C2/m", "property": "effective masses", "method": {"name": "r²SCAN+rVV10 without spin–orbit coupling or phonons, as the bare bands' conductivity masses, averaged over each edge's carriers at 300 K", "program": "The DFT code and BoltzTraP2 26.3.1"}, "notes": ["A carrier's mass is the harmonic mean over directions.", "The distance to the next band is the least at one k-point, among the states within 0.1 eV of the edge.", "Spin–orbit coupling on its heavy atoms can change the masses markedly.", "Coordinates of k are in the reciprocal axes of the conventional cell."], "caution": "Some of these results are doubtful; see the notes after them.", "structure": {"cell": {"a": 6.937, "b": 11.819, "c": 7.257, "beta": 109.69}, "sites": [["Na", "4g", 0, 0.1758, 0], ["Ti", "2c", 0, 0, 0.5], ["Sb", "4h", 0, 0.3308, 0.5], ["Se", "4i", 0.2239, 0, 0.2801], ["Se", "8j", 0.2338, 0.1538, 0.7231]], "relaxed_in": "r²SCAN+rVV10", "starting_structure": "a calculated one from the Alexandria database"}, "values": {"electron_mass_mₑ": 3.4, "electron_masses_by_direction_mₑ": {"along a": 2.3, "along b": 2.5, "normal to the ab plane": 18}, "electron_density_of_states_mass_mₑ": 7.6, "effective_density_of_conduction_states_at_300_K_per_cm3": 5.3e+20, "conduction_bottom_at": "zone-boundary point k = (0, 1, 0.5)", "distance_to_the_next_conduction_band_eV": 0.0, "hole_mass_mₑ": 0.2, "hole_masses_by_direction_mₑ": {"along b": 0.097, "at 3° from a": 0.22, "at 3° from the normal to the ab plane": 2.1}, "hole_density_of_states_mass_mₑ": 0.64, "effective_density_of_valence_states_at_300_K_per_cm3": 1.3e+19, "valence_top_at": "zone-boundary point k = (0.5, 0.5, 0)", "distance_to_the_next_valence_band_eV": 1.35}, "ground_state": {"method": "r²SCAN+rVV10", "program": "dft", "energy_above_hull_meV_per_atom": 25, "magnetic_order": "none"}, "notes_on_the_results": {"notes": ["The gap of these bands, 0.47 eV, is well under HSE06's with spin–orbit coupling, 0.84, so a light band's mass is probably too light.", "The remaining notes are on the crystal's structure and ground state.", "In r²SCAN+rVV10, a gap as narrow as this crystal's is often half the real one, or less."], "on_the_method": {"known_error": "We have no test on bands as narrow as its electrons', whose masses depend strongly on the functional, and whose real carriers often hop as small polarons."}}, "run_times": {"this_property": ["r²SCAN+rVV10 single point with band energies, 6 runs (11 atoms, 84 k-points): from 7 s (bands at 115 k-points) to 33 s (bands at 281 k-points) on 16 vCPUs, summing to 86 s.", "BoltzTraP2, band interpolation and Boltzmann transport (11 atoms, 4 bands, 689 irreducible k-points): 23 s on 4 vCPUs (AMD EPYC).", "Together these used 24 vCPU-minutes."]}}